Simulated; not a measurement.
{"formula": "MnAlO(PO4)", "space_group": "P2_1/c", "property": "lattice thermal conductivity", "of": {"temperature_K": 300}, "method": {"name": "the phonons' Boltzmann equation with three-phonon, four-phonon and isotope scattering but none by spins, and wave-like tunnelling between branches, on forces from r²SCAN+U", "program": "The DFT code, phono3py 4.13 and FourPhonon 1.3, with our own scripts for the force constants", "known_error": "In our test of r²SCAN near 300 K on 44 crystals that are bonded in three dimensions, it lay typically 13% above single crystals' measured values and 50% above polycrystals', and one in ten was off by a factor of 2. None of those was a metal or a magnet, or held hydrogen."}, "notes": ["The crystal is taken as perfectly ordered, and any mixing of its elements on one kind of site, as in a solid solution, would usually lower the conductivity, and greatly if their masses differ widely.", "The conductivity is a mean over directions, for the perfect lattice as it is at 0 K, whether or not that survives to this temperature.", "The force constants were fitted to the forces in 70 randomly displaced supercells, with Born charges found by perturbation theory with PBEsol+U, on the crystal as relaxed in that, with a U of 3.9 eV on Mn.", "The forces are those of the antiferromagnetic state that was calculated, at 0 K. Heat that the spins carry is left out, and so is their scattering of phonons. That scattering would lower the lattice's part, above all where the spins are disordered. In our test at 300 K, MnF₂, MnO and MnTe, and NiO and Fe₂O₃ with a U, came out at 0.7 to 1.4 times their measured conductivities, but Cr₂O₃ at 3.4 times.", "The strongest bonds set the cubic forces' share, which says little of a loosely held atom.", "The carriers' medians are weighted by the heat that each mode carries, and that of the free path needn't be the product of the other two. These medians follow whichever modes still carry the heat, so more scattering can raise them.", "Branches are counted from the lowest at each wavevector.", "The phonons' mesh has 175 wavevectors, and a listed mode's share of the heat is that of all its equivalent wavevectors together. The modes nearest Γ also stand for the longer waves that the mesh misses, so their shares, and those of the lowest frequencies, depend on the mesh.", "Tunnelling between branches is in the conductivity, and is left out of the shares of the heat and of the medians.", "An element's sites are numbered in the order in which the structure lists them.", "The heat capacity and the diffusivity too are the vibrations' alone.", "Wavevectors q are in the reciprocal axes of the conventional cell.", "The remaining notes are on the crystal's structure and ground state.", "In our tests on oxides of divalent Mn or Ni, the gap in r²SCAN with a U was mostly too narrow, by up to 1.8 eV.", "r²SCAN+U can choose the wrong magnetic order, or give one to a crystal that really has none."], "structure": {"cell": {"a": 7.203, "b": 10.587, "c": 5.548, "beta": 97.37}, "sites": [["Mn", "4e", 0.0172, 0.1446, 0.1201], ["Al", "4e", 0.3586, 0.1739, 0.5715], ["P", "4e", 0.2256, 0.5955, 0.9237], ["O", "4e", 0.092, 0.6801, 0.0472], ["O", "4e", 0.1247, 0.5448, 0.6819], ["O", "4e", 0.2689, 0.2319, 0.2857], ["O", "4e", 0.2852, 0.0157, 0.5945], ["O", "4e", 0.3968, 0.6729, 0.8767]], "relaxed_in": "r²SCAN+U (U = 1.7 eV on Mn)", "starting_structure": "a guess, made by putting other elements into another crystal's structure, and relaxing or resizing it with learned potentials"}, "values": {"conductivity_W_per_m_K": 5.1, "conductivity_by_axis_W_per_m_K": {"a": 4.3, "b": 5.0, "c": 6.0}, "isotopically_pure_conductivity_W_per_m_K": 5.1, "conductivity_in_100_nm_grains_W_per_m_K": 3.5, "conductivity_by_axis_within_one_100_nm_grain_W_per_m_K": {"a": 3.0, "b": 3.2, "c": 4.2}, "frequency_below_which_heat_is_carried_in_100_nm_grains_cm-1": {"50%": 78, "90%": 228}, "percent_of_heat_by_the_lowest_three_branches_in_100_nm_grains": 55, "lattice_thermal_diffusivity_mm2_per_s": 2.5, "isochoric_heat_capacity_MJ_per_m3_K": 2.07, "heat_carriers": {"median_free_path_nm": 40, "median_speed_km_per_s": 3.1, "median_lifetime_ps": 12, "percent_of_heat_capacity_that_carries_half_the_heat": 0.82}, "frequency_below_which_heat_is_carried_cm-1": {"50%": 59, "90%": 185}, "percent_of_heat_by_frequency_cm-1": {"0 to 50": 41, "50 to 100": 37, "100 to 150": 9, "150 to 200": 5, "200 to 250": 3, "250 to 300": 1, "over 300": 4}, "percent_of_heat_by_branch": {"1": 29, "2": 28, "3": 11, "4": 4, "5": 3, "6": 4, "7 to 96": 21}, "modes_that_carry_the_most_heat": [{"branch": 1, "at": "q = (0, 1/5, 0)", "equivalent_wavevectors": 2, "frequency_cm-1": 22, "speed_km_per_s": 3.3, "lifetime_ps": 150, "percent_of_heat": 5.2}, {"branch": 2, "at": "q = (0, 0, 1/7)", "equivalent_wavevectors": 2, "frequency_cm-1": 32, "speed_km_per_s": 3.7, "lifetime_ps": 65, "percent_of_heat": 4.4}, {"branch": 1, "at": "q = (1/5, 1/5, 0)", "equivalent_wavevectors": 4, "frequency_cm-1": 36, "speed_km_per_s": 3.2, "lifetime_ps": 34, "percent_of_heat": 2.9}, {"branch": 2, "at": "q = (0, 1/5, 1/7)", "equivalent_wavevectors": 4, "frequency_cm-1": 40, "speed_km_per_s": 3.7, "lifetime_ps": 26, "percent_of_heat": 2.7}, {"branch": 1, "at": "q = (1/5, 0, 0)", "equivalent_wavevectors": 2, "frequency_cm-1": 28, "speed_km_per_s": 3.2, "lifetime_ps": 45, "percent_of_heat": 2.5}, {"branch": 2, "at": "q = (0, 1/5, 0)", "equivalent_wavevectors": 2, "frequency_cm-1": 26, "speed_km_per_s": 4.1, "lifetime_ps": 46, "percent_of_heat": 2.4}, {"branch": 2, "at": "q = (1/5, 1/5, 0)", "equivalent_wavevectors": 4, "frequency_cm-1": 43, "speed_km_per_s": 3.8, "lifetime_ps": 21, "percent_of_heat": 2.4}, {"branch": 1, "at": "q = (0, 0, 1/7)", "equivalent_wavevectors": 2, "frequency_cm-1": 24, "speed_km_per_s": 3.1, "lifetime_ps": 51, "percent_of_heat": 2.4}], "heat_capacity_weighted_anharmonic_linewidth_percent_of_frequency": 1.8, "cubic_forces_at_classical_thermal_displacements_percent_of_harmonic": 13, "four_phonon_percent_of_heat_carrying_phonons_scattering": 13, "tunnelling_percent_of_conductivity": 8}, "ground_state": {"method": "r²SCAN+U", "program": "dft", "energy_above_hull_meV_per_atom": 0, "magnetic_order": "antiferromagnetic"}, "notes_on_the_results": {"notes": ["The conductivity would be 17% higher without four-phonon scattering, and 1% lower in the relaxation-time approximation.", "Our own correction for the longest sound waves, which phono3py's mesh samples poorly, gives 15% of the conductivity.", "The grains' walls are taken to scatter every phonon. The conductivity in grains includes 0.43 W/(m K) of tunnelling, which was calculated again with the walls' scattering added to the modes' widths. The values by axis within one grain include tunnelling.", "Tunnelling isn't calculated again for the mean values without four-phonon scattering and with one isotope of each element, but is held at 0.42 W/(m K).", "By the fitted force constants, the lowest optical mode at Γ is 68 cm⁻¹, with 46% of its kinetic energy on O (24% on O3), 28% on Mn and 17% on Al; and the lowest mode of the waves that double the cell, at q = (0, 1/2, 0), is 50 cm⁻¹, with 40% of its kinetic energy on O (10% on O3), 33% on Mn, 14% on Al and 13% on P. A mode can be low because its atoms are heavy, so these shares needn't show which atom is held most loosely.", "A separate calculation of its harmonic spectrum, by frozen waves, found no imaginary mode at its own wavevectors."]}, "run_times": {"this_property": ["Drawing of randomly displaced supercells: 4 s on 4 vCPUs (Intel Xeon).", "r²SCAN+U single point, 74 runs (spin-polarised): from 9 s (96 atoms, 2 k-points) to 2.2 min (160 atoms, 6 k-points) on 16 vCPUs, summing to 38 min.", "PBEsol+U single point, 2 runs (32 atoms, spin-polarised): 12 s (24 k-points) and 22 s (108 k-points) on 16 vCPUs.", "PBEsol+U relaxation (32 atoms, 24 k-points, spin-polarised, 6 steps): 48 s on 16 vCPUs (Intel Xeon).", "PBEsol+U single point with band energies, 2 runs (32 atoms, 108 k-points, spin-polarised): 18 s (bands at 7 k-points) and 75 s (bands at 86 k-points) on 16 vCPUs.", "PBEsol+U DFPT permittivity and Born charges with their ground state (32 atoms, 24 k-points, further k-points of its own for the field's response, spin-polarised): 55 s on 16 vCPUs (AMD EPYC).", "phono3py and FourPhonon, phonon Boltzmann transport with three-phonon scattering and randomly sampled four-phonon processes, after a fit of force constants to given forces (32 atoms, 175 three-phonon q-points): 13 min on 16 vCPUs (AMD EPYC).", "Together these used 15 vCPU-hours."]}}